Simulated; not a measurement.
{"formula": "La2ScAlO6", "space_group": "P2_1/c", "property": "point defect", "of": {"defect": "F on O's site", "site": ["O", "4e", 0.1869, 0.0118, 0.2605]}, "method": {"name": "HSE06 supercell at one k-point, with the atoms held where r²SCAN left them after a search in PBEsol, and corrected for its size", "program": "VASP 6.6.1, with our DFT code for the band gap and the permittivities, and pydefect 0.10.1 for the correction"}, "notes": ["Charges from +1 to −1 were calculated, in a supercell of 80 atoms whose images lie 11.1 Å apart. There, at one mean-value k-point, away from Γ, VASP relaxed twelve defect structures with PBEsol, and then, with r²SCAN, the best at each charge that the defect held. A relaxation stops, often at its first step in the second functional, once it is predicted to gain under 4 meV more in the first or 8 meV in the second, and that gain is counted. One that runs out of steps may have up to 50 meV left. The size correction (after Kumagai and Oba) uses a static permittivity of 26 to 30 by axis. Of three sites it is on the one that is lowest at a charge of +1, by 0.04 and 0.04 eV in PBEsol. Its other charges were started only there, and on another site its levels may differ.", "Only the nearest neighbours are listed, so longer bonds may be left out.", "The remaining notes are on the crystal's structure and ground state.", "The gap in r²SCAN is typically 20 to 30% too narrow, by our tests."], "caution": "Some of these results are doubtful; see the notes after them.", "values": {"host_band_gap_eV": 5.91, "stable_charges": null, "transition_levels": [{"charges": "+1/0", "above_valence_band_eV": null, "below_conduction_band_eV": null}]}, "structure": {"cell": {"a": 5.555, "b": 5.548, "c": 9.593, "beta": 125.12}, "sites": [["La", "4e", 0.257, 0.0227, 0.7509], ["Sc", "2a", 0, 0, 0], ["Al", "2d", 0.5, 0, 0.5], ["O", "4e", 0.1869, 0.0118, 0.2605], ["O", "4e", 0.2743, 0.7136, 0.0391], ["O", "4e", 0.3273, 0.2322, 0.0394]], "relaxed_in": "r²SCAN", "starting_structure": "a calculated one from the Alexandria database"}, "ground_state": {"method": "r²SCAN", "program": "our DFT code", "energy_above_hull_meV_per_atom": 17, "magnetic_order": "none"}, "notes_on_the_results": {"notes": ["VASP then ran HSE06 on two of the defect's structures and on the perfect cell, with the atoms held. Those are the states that were stable in r²SCAN or might become so, and the hybrid hasn't tested any other charge. The valence-band top is the perfect cell's highest level, moved by r²SCAN's step from its k-point to the true top, and the gap of 5.9 eV is HSE06's by our DFT code.", "The study in r²SCAN has these doubts. At a charge of 0 the electron settles on La, whose empty 4f levels r²SCAN puts too low, so that charge's energy and levels aren't settled. The hybrid ran only on its structures, so a level beside a charge of 0 isn't settled here either.", "As the Fermi level rises through the gap, the defect's charge seems to go from +1 to 0. (+1/0) isn't settled: at a charge of 0, not every starting structure settled in the search for a distortion that traps its electron. It isn't known whether the defect can turn negative.", "Counting from the valence-band top, the study from r²SCAN's energies, in the same gap, has (+1/0) at 5.17 eV. That study's energy at a charge of 0 isn't plain r²SCAN's, whose self-interaction tends to spread a carrier. The trapped electron's energy is taken from its orbital, as calculated in the same structure without that carrier. Not all of that study's levels are settled.", "At a charge of +1, it has 1 Al at 2.05 Å, 1 Sc at 2.18 Å and 2 La at 2.51 to 2.73 Å, where O had 1 Al at 1.93 Å, 1 Sc at 2.08 Å and 2 La at 2.41 to 2.62 Å.", "With self-interaction taken out, the study in r²SCAN traps an electron 0.74 eV from the conduction-band bottom, at a charge of 0. Methods can differ by half an eV or more on such a carrier, even on one structure.", "Much of the conduction-band bottom lies on La, whose 4f levels r²SCAN misplaces, so the defect's levels are less sure than usual. At a charge of −1 the extra electrons spread widely from each of the search's usual starting structures that settled in PBEsol, whose conduction band lies too low. So four distorted starting structures were relaxed again at a k-point where that band lies 0.10 eV higher. None gave a settled structure with those electrons localised in the gap. A DX centre isn't ruled out.", "These further numbers aren't settled. A state at a charge of 0 isn't counted, since a carrier is bound less than in r²SCAN with its self-interaction taken out. If it is counted, then by HSE06's own states, at +1 and 0, (+1/0) lies 0.01 eV below the conduction-band bottom.", "No starting structure put a second electron into the first one's distortion, so a state with two may lie lower than any here, which would deepen its level or add one.", "HSE06 often makes so wide a gap too narrow, by a few tenths of an eV or, in the widest, by over 2 eV, so levels may lie further from one edge or both than is given, and one just inside the true gap may be missed."], "on_the_method": {"known_error": "Twenty donors' levels were 0.13 eV from measured ones on average, but the eight deeper than 0.1 eV were 0.3 off and the worst 1.2."}}, "run_times": {"this_property": ["Our DFT code, r²SCAN single point (20 atoms, 36 k-points): 9 s on 4 vCPUs (Intel Xeon).", "Our DFT code, HSE06 single point with band energies (20 atoms, 24 k-points, bands at 4 k-points): 1.7 min on 16 vCPUs (AMD EPYC).", "Our DFT code, r²SCAN single point with band energies (20 atoms, 72 k-points, bands at 4 k-points): 17 s on 4 vCPUs (Intel Xeon).", "Our DFT code, r²SCAN DFPT Γ-point phonons, permittivity and Born charges with their ground state (20 atoms, 36 k-points, further k-points of its own for the field's response): 44 s on 16 vCPUs (AMD EPYC).", "pydefect, finite-size charge corrections, 20 runs: 2 to 4 s each on 4 vCPUs, summing to 47 s.", "Its runs, timed or not, include those on the perfect crystal, and the semilocal search for the defect's structures."]}}